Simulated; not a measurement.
{"formula": "Ru2Si3", "space_group": "Pbcn", "property": "point defect", "of": {"defect": "Al on Si's site", "site": ["Si", "8d", 0.1792, 0.0631, 0.5869]}, "method": {"name": "DD-RSH-CAM supercell at one k-point, with the atoms relaxed from where r²SCAN left them after a search in PBEsol, and corrected for its size, with r²SCAN's changes of energy in a larger supercell of 160 atoms", "program": "VASP 6.6.1, with our DFT code for the band gap and the permittivities, and pydefect 0.10.1 for the correction", "known_error": "Four deep acceptors' levels were 0.4 to 1.2 eV deeper than measured; those tests had no larger supercell and no relaxation in the hybrid."}, "notes": ["This method can miss carriers that trap themselves on low-spin Co in its oxides, so it may miss one on Ru here, and a shallow level may in truth be deep.", "Only the nearest neighbours are listed, so longer bonds may be left out. An element's sites are numbered in the order in which the structure lists them.", "A shallow level's depth isn't the hybrid's own, since the model takes its mass and permittivity from the study in r²SCAN.", "The remaining notes are on the crystal's structure and ground state.", "In an intermetallic compound, boride, carbide or silicide of a transition metal, the gap in r²SCAN can be too wide as well as too narrow."], "caution": "Some of these results are doubtful; see the notes after them.", "values": {"host_band_gap_eV": 0.87, "stable_charges": [0, -1], "transition_levels": [{"charges": "0/-1", "above_valence_band_eV": 0.0, "below_conduction_band_eV": 0.87, "kind": "shallow acceptor"}]}, "structure": {"cell": {"a": 11.084, "b": 8.946, "c": 5.536}, "sites": [["Ru", "4c", 0, 0.0399, 0.25], ["Ru", "4c", 0, 0.5761, 0.25], ["Ru", "8d", 0.2456, 0.1877, 0.2372], ["Si", "8d", 0.0739, 0.2062, 0.9428], ["Si", "8d", 0.1328, 0.3972, 0.3964], ["Si", "8d", 0.1792, 0.0631, 0.5869]], "relaxed_in": "r²SCAN", "starting_structure": "a calculated one from the Materials Project"}, "ground_state": {"method": "r²SCAN", "program": "our DFT code", "energy_above_hull_meV_per_atom": 0, "magnetic_order": "none"}, "notes_on_the_results": {"notes": ["Charges from +1 to −1 were calculated, in a supercell of 80 atoms whose images lie 10.5 Å apart. There, at one mean-value k-point, away from Γ, VASP relaxed 38 defect structures with PBEsol, and then, with r²SCAN, the best at each charge that the defect held. A relaxation stops, often at its first step in the second functional, once it is predicted to gain under 4 meV more in the first or 8 meV in the second, and that gain is counted. One that runs out of steps may have up to 50 meV left. The size correction (after Kumagai and Oba) uses a static permittivity of 45 to 81 by axis. Each of three sites of Si had its own search through the charges. The numbers here are for the site Si3, on which the defect costs least in r²SCAN, to within 0.05 eV, at a charge of −1.", "VASP then relaxed the perfect cell and two of the defect's structures in DD-RSH-CAM, on the same lattice. The perfect cell's atoms moved by up to 0.02 Å, which gained 0.07 eV, and the defect's structures were given the same moves beforehand. The valence-band top is the perfect cell's highest level, moved by r²SCAN's step from its k-point to the true top. The gap of 0.87 eV is DD-RSH-CAM's by our DFT code on r²SCAN's structure, less the 0.01 eV by which relaxing narrowed it at the cell's k-point. DD-RSH-CAM's share of exact exchange falls from 100% at short range to 5% at long range, which is the inverse of the crystal's electronic permittivity, and is half way between at 0.3 Å. Where a band edge is made of d levels whose shell isn't full, DD-RSH-CAM's gap can be far too wide: by 1 to 3 eV in the monoxides from MnO to NiO (Liu et al., 2020, J. Phys.: Condens. Matter 32, 015502). In our tests it is 0.7 eV too wide in TiO₂, whose shell is empty, and in LiCoO₂, whose cobalt has no moment, it is 6.5 eV where HSE06 gives 4.2.", "With r²SCAN, VASP also relaxed the states that are stable or nearly so in a larger supercell, of 160 atoms whose images lie 14.2 Å apart, and corrected them likewise. That changed their energies by −0.01 eV at −1. DD-RSH-CAM wasn't run in that cell, and its energies at those charges are given the same changes.", "As the Fermi level rises through the gap, the defect's charge goes from 0 to −1. (0/−1) is shallow: no deeper state of its hole was found, and a hydrogen-like model with a calculated band mass of 0.3 free-electron masses binds it by under 0.01 eV. No positive state was found to be stable in the gap.", "Counting from the valence-band top, the study from r²SCAN's energies, in HSE06's gap of 1.1 eV, has (0/−1) shallow, under 0.01 eV from the valence-band top by a hydrogen-like model.", "At a charge of −1, it has 5 Ru at 2.40 to 2.75 Å and 4 Si at 2.64 to 2.79 Å, where Si had 5 Ru at 2.35 to 2.74 Å and 4 Si at 2.64 to 2.81 Å.", "In DD-RSH-CAM some of the charge is in a band at a charge of 0, so that state is left out.", "The defect's own relaxation in DD-RSH-CAM gained 0.01 eV at −1.", "The levels on the other sites are only for information, and are from r²SCAN's energies in the first supercell, counted from HSE06's valence-band top. On Si2 it costs 0.08 eV more in mid-gap, and has (0/−1) shallow, under 0.01 eV from the valence-band top by a hydrogen-like model. On Si1 it costs 0.14 eV more in mid-gap, and has (0/−1) shallow, under 0.01 eV from the valence-band top by a hydrogen-like model.", "These further numbers aren't settled. A state at a charge of 0 isn't counted, since some of the charge is in a band. If it is counted, then by DD-RSH-CAM's own states, at 0 and −1, (0/−1) lies 0.26 eV inside the valence band. The energy of so spread a hole depends on the cell. At its one k-point, the perfect crystal's highest filled level lies 0.44 eV below the valence-band top, and the hole gains up to 0.10 eV by exchange with itself.", "The remaining notes are on the crystal's structure and ground state.", "Learned potentials relaxed some other structures of this formula and put them higher, and DFT didn't calculate them, so one may still be lower."]}, "run_times": {"this_property": ["Our DFT code, r²SCAN DFPT permittivity and Born charges with their ground state (40 atoms, 90 k-points, further k-points of its own for the field's response): 7.2 min on 16 vCPUs (AMD EPYC).", "Our DFT code, RPA@r²SCAN dielectric matrix at one q-point with its ground state (40 atoms, 2 k-points, 2,290 empty bands, 100 eV screening cutoff): 2.4 min on 16 vCPUs (AMD EPYC).", "Our DFT code, DD-RSH-CAM single point (40 atoms, 45 k-points): 5.0 min on 32 vCPUs (AMD EPYC).", "Our DFT code, DD-RSH-CAM's screened stand-in single point with band energies (40 atoms, 45 k-points, bands at 4 k-points): 7.8 min on 32 vCPUs (AMD EPYC).", "Our DFT code, r²SCAN single point (40 atoms, 16 k-points): 28 s on 4 vCPUs (AMD EPYC).", "Our DFT code, HSE06 single point with band energies (40 atoms, 45 k-points, bands at 4 k-points): 5.8 min on 32 vCPUs (AMD EPYC).", "Our DFT code, r²SCAN single point with band energies (40 atoms, 32 k-points, bands at 4 k-points): 14 s on 16 vCPUs (AMD EPYC).", "Our DFT code, r²SCAN DFPT Γ-point phonons, permittivity and Born charges with their ground state (40 atoms, 90 k-points, further k-points of its own for the field's response): 9.1 min on 16 vCPUs (AMD EPYC).", "pydefect, finite-size charge corrections, 38 runs: 2 to 3 s each on 4 vCPUs, summing to 85 s.", "Its runs, timed or not, include those on the perfect crystal, and the semilocal search for the defect's structures."]}}